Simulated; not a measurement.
{"formula": "Ca4Cu5Sn3", "space_group": "Cm", "property": "relaxed structure and formation energy", "method": {"name": "r²SCAN", "program": "dft", "known_error": "On alloys and other crystals with few anions or none in our tests, it missed measured formation enthalpies by 0.05 eV per atom and volumes by 1.5% on average. Its competing phases and elements may have used any of our builds. Put on one zero, their energies agreed within 0.13 meV per atom in nine of ten, but about one magnetic run in fifty ended in another state."}, "notes": ["The values with spin–orbit coupling rest on a further run, with no atom moved. All the others leave it out.", "The hull is built from a list of measured and predicted phases of these elements, in the same method. Most of those were relaxed by a learned potential and then loosely by DFT, which in a few left the potential's cell as it was.", "In our tests the cohesive energies of 22 transition metals missed by 0.4 eV per atom on average, and a compound carries its elements' errors in proportion.", "The states at the Fermi level are averaged over about 0.1 eV.", "A label such as Ca1 counts that element's sites, in the structure's order.", "The formation energy is relative to fcc Ca, fcc Cu and grey Sn.", "Our list of phases has no other structure of this formula, so none was compared.", "r²SCAN puts grey tin, the reference for Sn, about 0.1 eV per atom too far below white tin, the metal (against the real difference in Mehl et al., arXiv:2010.07168). So a metal's formation energy can be about 0.1 eV too high for each Sn atom, as our fit to measured intermetallics also finds, with a wide scatter. That changes its energy above the hull only where elemental Sn is a competing phase."], "caution": "Some of these results are doubtful; see the notes after them.", "structure": {"cell": {"a": 10.803, "b": 4.522, "c": 10.505, "beta": 93.45}, "sites": [["Ca", "2a", 0, 0, 0], ["Ca", "2a", 0.1944, 0, 0.2791], ["Ca", "2a", 0.4955, 0, 0.4718], ["Ca", "2a", 0.7034, 0, 0.7852], ["Cu", "2a", 0.203, 0, 0.5738], ["Cu", "2a", 0.4103, 0, 0.7874], ["Cu", "2a", 0.4897, 0, 0.1849], ["Cu", "2a", 0.7041, 0, 0.0883], ["Cu", "2a", 0.9038, 0, 0.2599], ["Sn", "2a", 0.295, 0, 1.0032], ["Sn", "2a", 0.7912, 0, 0.487], ["Sn", "2a", 0.9929, 0, 0.6932]], "relaxed_in": "r²SCAN", "before_relaxation": {"source": "a guess, made by putting other elements into a known structure and scaling its cell", "space_group": "Cm", "cell": {"a": 10.629, "b": 4.501, "c": 10.59, "beta": 94.69}, "sites": [["Ca", "2a", 0, 0, 0], ["Ca", "2a", 0.2004, 0, 0.2839], ["Ca", "2a", 0.4953, 0, 0.4934], ["Ca", "2a", 0.7011, 0, 0.7887], ["Cu", "2a", 0.1954, 0, 0.579], ["Cu", "2a", 0.413, 0, 0.7941], ["Cu", "2a", 0.4921, 0, 0.1928], ["Cu", "2a", 0.7161, 0, 0.0737], ["Cu", "2a", 0.9038, 0, 0.3057], ["Sn", "2a", 0.2967, 0, 0.9989], ["Sn", "2a", 0.7945, 0, 0.5149], ["Sn", "2a", 0.9827, 0, 0.6947]]}}, "values": {"formation_energy_eV_per_atom": -0.362, "energy_above_hull_meV_per_atom": 80, "cohesive_energy_eV_per_atom": 3.49, "band_gap_eV": 0.0, "states_at_fermi_level_per_eV_per_atom": 0.3, "unenhanced_sommerfeld_coefficient_mJ_per_K2_per_mol_of_atoms": 0.7, "density_g_per_cm3": 5.41, "volume_Å3_per_atom": 21.34, "magnetic_order": "none", "formation_energy_with_spin_orbit_eV_per_atom": -0.362, "band_gap_with_spin_orbit_eV": 0.0, "states_at_fermi_level_with_spin_orbit_per_eV_per_atom": 0.29, "dimensions_of_bonding": 3, "is_polar": true, "nearest_neighbours_Å": {"Cu–Cu": 2.58, "Cu–Sn": 2.64, "Ca–Cu": 2.98}, "neighbours": {"Ca1": "8 Cu at 2.98 to 3.38 Å, 4 Sn (2 at 3.17, 1 at 3.19 and 1 at 3.22 Å) and 2 Ca at 3.50 and 3.81 Å", "Ca2": "9 Cu at 3.03 to 3.40 Å, 3 Sn (1 at 3.16 and 2 at 3.27 Å) and 4 Ca (1 at 3.50, 1 at 3.73 and 2 at 3.79 Å)", "Ca3": "7 Cu at 3.01 to 3.49 Å, 5 Sn (2 at 3.17, 1 at 3.19 and 2 at 3.25 Å) and 4 Ca (1 at 3.73, 2 at 3.79 and 1 at 3.87 Å)", "Ca4": "6 Cu (3 at 3.17 and 3 at 3.18 Å), 6 Sn (2 at 3.31 and 4 at 3.33 Å) and 4 Ca (1 at 3.81, 1 at 3.87 and 2 at 3.95 Å)", "Cu1 and Cu2": "3 Sn at 2.64 to 2.66 Å, 1 Cu at 3.07 Å and 6 Ca at 3.09 to 3.49 Å", "Cu3": "3 Cu at 2.58 Å, 1 Sn at 2.75 Å and 6 Ca at 2.99 to 3.40 Å", "Cu4": "2 Cu at 2.58 and 2.73 Å, 2 Sn at 2.64 Å and 6 Ca at 3.03 to 3.38 Å", "Cu5": "3 Cu (2 at 2.58 and 1 at 2.73 Å), 1 Sn at 2.74 Å and 6 Ca at 2.98 to 3.28 Å", "Sn1": "4 Cu (2 at 2.64, 1 at 2.65 and 1 at 2.75 Å) and 6 Ca at 3.16 to 3.33 Å", "Sn2 and Sn3": "3 Cu at 2.64 to 2.74 Å, 1 Sn at 2.98 Å and 6 Ca at 3.17 to 3.33 Å"}, "lowest_mixture_of_other_formulas": [{"formula": "Ca3CuSn3", "space_group": "C2/m", "share_of_atoms": 0.389, "formation_energy_eV_per_atom": -0.644, "structure_is_from": "Alexandria"}, {"formula": "Cu", "share_of_atoms": 0.361}, {"formula": "Ca2Sn", "space_group": "Pnma", "share_of_atoms": 0.25, "formation_energy_eV_per_atom": -0.766, "structure_is_from": "the Materials Project"}], "energy_above_that_mixture_meV_per_atom": 80}, "notes_on_the_results": {"notes": ["DFT reaches this structure both by itself and after a learned potential has taken the relaxation's first steps. No distortion of lower symmetry was looked for, except any that an order of spins or orbitals brings, so the crystal may be unstable against one.", "The crystal's relaxation moved far from the starting structure.", "No lower state came from starting with parallel spins."]}, "run_times": {"relaxation_and_ground_state": ["The learned potential PET-MAD, first guess at the structure, which DFT may not use (12 atoms): 10 s on 4 vCPUs (AMD EPYC).", "r²SCAN single point, 3 runs (12 atoms): from 21 s (128 k-points, light settings) to 48 s (50 k-points, spin-polarised) on 4 vCPUs (AMD EPYC), summing to 97 s.", "r²SCAN single point, 3 runs (12 atoms): from 15 s to 15 s (both of those: 128 k-points, spin-polarised, light settings) on 16 vCPUs (AMD EPYC), summing to 45 s.", "r²SCAN relaxation, 2 runs (12 atoms, 5 steps): 10 s (72 k-points) and 17 s (160 k-points) on 16 vCPUs (AMD EPYC).", "r²SCAN single point with band energies (12 atoms, 180 k-points, bands at 239 k-points): 30 s on 16 vCPUs (AMD EPYC).", "r²SCAN single point with density of states (12 atoms, 98 k-points, 784-point k-mesh for the density of states): 23 s on 16 vCPUs (AMD EPYC).", "r²SCAN+SOC single point with density of states (12 atoms, 98 k-points, 784-point k-mesh for the density of states): 2.1 min on 16 vCPUs (AMD EPYC).", "Together these used 74 vCPU-minutes."]}}